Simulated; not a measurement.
{"formula": "KSmF4", "space_group": "Pnma", "property": "electric field gradients and quadrupole couplings", "method": {"name": "r²SCAN", "program": "our DFT code", "known_error": "In our tests on 74 crystals, 83 quadrupole couplings of various elements lay typically 10% from the measured ones, and within 25% four times in five, though small ones can be far off."}, "notes": ["The gradients are for atoms at rest. Vzz is the tensor's principal value of largest size. A coupling is the size of eQVzz/h, for the isotope's tabulated quadrupole moment Q (Stone, IAEA, INDC(NDS)-0833, 2021). A site's number counts its element's sites in the structure's order.", "Any hyperfine field from the 4f moments of Sm is left out.", "The remaining notes are on the crystal's structure and ground state.", "Sm is calculated as trivalent, with its 4f electrons held in the core, so their moment and levels are left out. Its PAW file is pslibrary's, regenerated with an added f projector that was set by agreement with VASP.", "Sm's empty 4f level may really lie below the conduction band, and narrow the gap.", "The gap in r²SCAN is usually too narrow, unless a real 4f level lies inside it."], "caution": "Some of these results are doubtful; see the notes after them.", "structure": {"cell": {"a": 6.154, "b": 3.673, "c": 15.447}, "sites": [["K", "4c", 0.2226, 0.25, 0.2024], ["Sm", "4c", 0.2514, 0.25, 0.9401], ["F", "4c", 0.0045, 0.25, 0.058], ["F", "4c", 0.0913, 0.25, 0.8082], ["F", "4c", 0.1045, 0.25, 0.3669], ["F", "4c", 0.1357, 0.25, 0.5367]], "relaxed_in": "r²SCAN", "starting_structure": "a measured one from the Crystallography Open Database"}, "values": {"sites": {"K": {"Vzz_1e21_V_per_m2": 1.53, "asymmetry": 0.95, "Vzz_axis": "along b", "isotope": "39K", "quadrupole_coupling_size_MHz": 2.23, "highest_NQR_line_MHz": 1.27}, "Sm": {"Vzz_1e21_V_per_m2": null}, "F1": {"Vzz_1e21_V_per_m2": -2.82, "asymmetry": 0.8}, "F2": {"Vzz_1e21_V_per_m2": 2.79, "asymmetry": 0.54}, "F3": {"Vzz_1e21_V_per_m2": -3.73, "asymmetry": 0.45}, "F4": {"Vzz_1e21_V_per_m2": -2.14, "asymmetry": 0.42}}}, "ground_state": {"method": "r²SCAN", "program": "our DFT code", "energy_above_hull_meV_per_atom": 0, "magnetic_order_without_4f_moments": "none"}, "notes_on_the_results": {"notes": ["In 10²¹ V/m², Vzz comes out as −4.43 (asymmetry 0.50) at Sm. That isn't given as a value, since the 4f electrons are frozen as a round shell, which leaves out their own gradient.", "Where the asymmetry is near 1, Vzz's sign and axis say little.", "The remaining notes are on the crystal's structure and ground state.", "Learned potentials relaxed some other structures of this formula and put them higher, and DFT didn't calculate them, so one may still be lower."]}, "run_times": {"this_property": ["Our DFT code, r²SCAN single point with electric field gradients (24 atoms, 120 k-points): 10 s on 16 vCPUs (AMD EPYC)."]}}